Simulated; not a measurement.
{"formula": "In3ZrCl7", "space_group": "Cm", "property": "effective masses", "method": {"name": "r²SCAN+rVV10 without spin–orbit coupling or phonons, as the bare bands' conductivity masses, averaged over each edge's carriers at 300 K", "program": "The DFT code and BoltzTraP2 26.3.1", "known_error": "In our tests against HSE06 with spin–orbit coupling, r²SCAN's mean masses were 8% off for the electrons of 12 semiconductors and 13% off for the holes of nine, which were mostly too light."}, "notes": ["A carrier's mass is the harmonic mean over directions.", "The distance to the next band is the least at one k-point, among the states within 0.1 eV of the edge.", "Coordinates of k are in the reciprocal axes of the conventional cell.", "The remaining notes are on the crystal's structure and ground state.", "The gap of a halide in r²SCAN+rVV10 is typically 25 to 35% too narrow, by our tests."], "structure": {"cell": {"a": 10.881, "b": 8.954, "c": 8.352, "beta": 124.18}, "sites": [["In", "2a", 0, 0, 0], ["In", "4b", -0.0003, 0.2936, 0.4436], ["Zr", "2a", 0.4941, 0, 0.9472], ["Cl", "2a", 0.0055, 0, 0.3554], ["Cl", "2a", 0.3128, 0, 0.0363], ["Cl", "2a", 0.6748, 0, 0.859], ["Cl", "4b", 0.1426, 0.3076, 0.204], ["Cl", "4b", 0.3573, 0.2025, 0.7122]], "relaxed_in": "r²SCAN+rVV10", "starting_structure": "a calculated one from the Alexandria database"}, "values": {"electron_mass_mₑ": 2.7, "electron_masses_by_direction_mₑ": {"at 13° from c": 1.5, "along b": 3.6, "at 13° from the normal to the bc plane": 6.0}, "electron_density_of_states_mass_mₑ": 5.2, "effective_density_of_conduction_states_at_300_K_per_cm3": 3e+20, "conduction_bottom_at": "zone-boundary point k = (1, 0, −0.5)", "distance_to_the_next_conduction_band_eV": 0.01, "hole_mass_mₑ": 0.65, "hole_masses_by_direction_mₑ": {"along b": 0.34, "at 14° from c": 0.91, "at 14° from the normal to the bc plane": 1.7}, "hole_density_of_states_mass_mₑ": 0.76, "effective_density_of_valence_states_at_300_K_per_cm3": 1.7e+19, "valence_top_at": "Γ", "distance_to_the_next_valence_band_eV": 0.76}, "ground_state": {"method": "r²SCAN+rVV10", "program": "dft", "energy_above_hull_meV_per_atom": 43, "magnetic_order": "none"}, "run_times": {"this_property": ["r²SCAN+rVV10 single point with band energies, 6 runs (11 atoms, 32 k-points): from 11 s (bands at 32 k-points) to 41 s (bands at 320 k-points) on 16 vCPUs (Intel Xeon), summing to 2.6 min.", "BoltzTraP2, band interpolation and Boltzmann transport (11 atoms, 4 bands, 591 irreducible k-points): 20 s on 4 vCPUs (AMD EPYC).", "Together these used 43 vCPU-minutes."]}}